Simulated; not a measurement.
{"formula": "Zn4P6N12S", "space_group": "I-43m", "property": "point defect", "of": {"defect": "F on S's site"}, "method": {"name": "r²SCAN supercell at one k-point, searched from several starting structures in PBEsol, corrected for its size, and set against HSE06's band edges", "program": "VASP 6.6.1, with our DFT code for the band edges and the permittivity, and pydefect 0.10.1 for the correction"}, "notes": ["The remaining notes are on the crystal's structure and ground state.", "The gap in r²SCAN is typically 20 to 30% too narrow, by our tests."], "caution": "Some of these results are doubtful; see the notes after them.", "values": {"host_band_gap_eV": 5.83, "stable_charges": [1, -1, -3], "further_charges_may_be_stable": true, "transition_levels": [{"charges": "+1/-1", "above_valence_band_eV": 3.51, "below_conduction_band_eV": 2.31}, {"charges": "-1/-3", "above_valence_band_eV": 5.12, "below_conduction_band_eV": 0.71}], "formation_energy_with_fermi_level_at_valence_band_top_eV": {"+1": -0.92, "0": 2.73, "-1": 6.1, "-2": 11.28, "-3": 16.34}, "formation_energy_with_fermi_level_in_mid_gap_eV": 1.99, "growth_for_these_energies": {"chemical_potentials_from_elements_at_0_K_eV": {"F": -3.79, "S": -1.77}, "in_equilibrium_with": ["solid ZnS from the Materials Project", "solid ZnF₂ from the Materials Project", "solid ZnP₂ from the Materials Project", "solid Zn₃P₂ from the Materials Project"]}, "capture_of_a_carrier": {"charge_before": -1, "captures": "hole", "zero_phonon_line_eV": 3.37, "relaxation_energy_eV": 1.48, "mean_phonon_energy_meV": 34, "huang_rhys_factor": 43.0, "classical_barrier_to_nonradiative_capture_eV": 0.6, "emission_peak_if_radiative_eV": 1.89, "emission_width_at_300_K_eV": 0.7}}, "structure": {"cell": {"a": 8.176}, "sites": [["Zn", "8c", 0.1658, 0.1658, 0.1658], ["P", "12d", 0.25, 0.5, 0], ["N", "24g", 0.1401, 0.1401, 0.41], ["S", "2a", 0, 0, 0]], "relaxed_in": "r²SCAN", "starting_structure": "a calculated one from the Materials Project"}, "ground_state": {"method": "r²SCAN", "program": "our DFT code", "energy_above_hull_meV_per_atom": 0, "magnetic_order": "none"}, "notes_on_the_results": {"notes": ["Charges from +1 to −3 were calculated, in a supercell of 92 atoms whose images lie 11.6 Å apart. There, at one mean-value k-point, away from Γ, VASP relaxed 18 defect structures with PBEsol, and then, with r²SCAN, the best at each charge that the defect held. A relaxation stops, often at its first step in the second functional, once it is predicted to gain under 4 meV more in the first or 8 meV in the second, and that gain is counted. One that runs out of steps may have up to 50 meV left. The size correction (after Kumagai and Oba) uses a static permittivity of 8.1.", "Aligned by the mean electrostatic potential, HSE06's valence-band top lies 0.68 eV below r²SCAN's, and its conduction-band bottom 0.34 eV above r²SCAN's, whose gap is 4.81 eV with the supercell's settings. Unless it is said below, a deep level stays put while those edges move, so its depth changes by that edge's shift.", "The level (+1/−1) takes more than one electron at once (negative U), and there the charge 0 lies 0.14 eV higher. The level (−1/−3) takes more than one electron at once, but there the charge −2 lies 0.06 eV higher, so near that a negative U isn't shown.", "At a charge of +1, it has 2 Zn at 2.04 Å, where S had 4 Zn at 2.35 Å (of which 2 Zn are now 3.30 Å away), and lies 0.6 Å off the site. At a charge of −1, it has 3 Zn at 2.03 to 2.39 Å, where S had 4 Zn at 2.35 Å (of which 1 Zn is now 3.14 Å away), and lies 1.3 Å off the site. At a charge of −3, it has 3 Zn at 2.03 to 2.39 Å, where S had 4 Zn at 2.35 Å (of which 1 Zn is now 3.26 Å away), and lies 1.7 Å off the site, and 2 Zn atoms have moved 0.9 to 1.2 Å off their sites.", "By these energies the crystal can't form from N₂ at 1000 K and 1 bar (−1.03 eV for N), so the growth that needs the least of that gas is taken, whether or not it is the best.", "At a charge of −1 the defect can capture a hole from the valence-band top, which frees 3.37 eV. The atoms then move, by 5.8 amu^½ Å in mass-weighted distance, and give 1.48 eV to phonons, so the emission peaks at 1.89 eV. Of that relaxation, 0.21 eV is the correction for the cell's size, mostly for the ions' polarisation beyond it. The motion and its forces are only those within the cell. By the forces that set off that motion, the phonons' mean energy is 34 meV, and so the Huang–Rhys factor is 43. That makes the band 0.53 eV wide at half its height in the cold, and 0.70 eV at 300 K. The two states' parabolas cross 0.60 eV up, which is the classical barrier to capture without light. Any error in HSE06's gap passes into these energies. This capture is at the level (0/−1), 3.37 eV above the valence-band top and 2.45 eV below the conduction-band bottom. That isn't among the levels above, since the state at a charge of 0 misses being stable by 0.14 eV where it comes nearest. In that state, with one unpaired electron and 42% of the atoms' spin on one Zn, it has 3 Zn at 2.12 to 2.29 Å, where S had 4 Zn at 2.35 Å (of which 1 Zn is now 3.18 Å away), and lies 0.9 Å off the site. Stiff modes rule the phonons' mean energy, so the Huang–Rhys factor is a lower bound. The hole is taken from its band's edge, though by this method it first traps itself in this crystal, by perhaps 0.22 eV, which would lower the zero-phonon line by as much. In our tests in GaN, this method's emission peaks were 0.15 to 0.9 eV too low.", "With the Fermi level less than 0.92 eV above the valence-band top, or less than 0.38 eV below the conduction-band bottom, its energy is below zero, so it would form until it had pushed the Fermi level back.", "The size correction reaches 2.2 eV, so the energy at a charge of −3 is less sure. Only the nearest neighbours are listed, so longer bonds may be left out. HSE06 often makes so wide a gap too narrow, by a few tenths of an eV or, in the widest, by over 2 eV, so levels may lie further from one edge or both than is given, and one just inside the true gap may be missed. The edges' error also passes into the formation energies of charged states, and of those with a shallow or localised carrier."], "on_the_method": {"known_error": "Twenty donors' levels were 0.15 eV from measured ones on average, but the seven deeper than 0.1 eV were 0.4 off and the worst 1.4; formation energies were 0.5 eV off for Schottky and Frenkel pairs, nearly all in halides, and a like calculation of neutral oxygen vacancies was 0.8 eV off."}}, "run_times": {"this_property": ["Our DFT code, r²SCAN single point (23 atoms, 32 k-points): 10 s on 4 vCPUs (AMD EPYC).", "Our DFT code, HSE06 single point with band energies (23 atoms, 3×3×3 k-mesh, bands at 4 k-points): 62 s on 16 vCPUs (AMD EPYC).", "Our DFT code, r²SCAN single point with band energies (23 atoms, 4×4×4 k-mesh, bands at 4 k-points): 13 s on 4 vCPUs (AMD EPYC).", "Our DFT code, r²SCAN DFPT Γ-point phonons, permittivity and Born charges with their ground state (23 atoms, 32 k-points, further k-points of its own for the field's response): 43 s on 16 vCPUs (AMD EPYC).", "pydefect, finite-size charge corrections, 20 runs: 2 to 3 s each on 4 vCPUs, summing to 43 s.", "Its runs, timed or not, include those on the perfect crystal, and any on an element, but not those behind its hull of competing phases."]}}